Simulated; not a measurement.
{"formula": "La2NpN4", "space_group": "Pbam", "property": "Bader charges", "method": {"name": "r²SCAN, with Bader's analysis of the density", "program": "our DFT code", "known_error": "In our tests on over 100 crystals, our DFT code's and VASP's mean charges of an element differed by 0.01 e in the median, and by about 0.3 e at most, in perchlorates, where our DFT code's match a calculation with all the electrons."}, "notes": ["A Bader charge is not an oxidation state: in a salt it's usually smaller, and in an alloy it also counts how the atoms share the space.", "Our own script averages the atoms' charges, and gives any maximum of the density on a bond between two like atoms of a non-metal or metalloid to those atoms.", "The values leave out spin–orbit coupling.", "The remaining notes are on the crystal's structure and ground state.", "A partly filled 5f shell has several states in r²SCAN, and a calculation can end in one that is up to 0.1 eV per atom above the lowest, with another gap and another ranking of the magnetic orders.", "The ground state's moments on neptunium are the spins alone, without the orbital moments that spin–orbit coupling brings. The real moments on neptunium, and their order, may be quite different, or they may vanish.", "r²SCAN puts the filled 5f levels of neptunium too high and the empty ones too low, so the real gap may be much wider than r²SCAN's.", "With spin–orbit coupling a gap in r²SCAN is usually too narrow, so it needn't be nearer the real one than the gap without.", "r²SCAN can choose the wrong magnetic order, or give one to a crystal that really has none."], "values": {"mean_charges_e": {"La": 1.88, "Np": 2.33, "N": -1.52}, "mean_basin_volumes_Å3": {"La": 19.2, "Np": 15.3, "N": 14.6}}, "structure": {"cell": {"a": 6.108, "b": 10.164, "c": 3.614}, "sites": [["La", "4g", 0.0653, 0.3229, 0], ["Np", "2b", 0, 0, 0.5], ["N", "4g", 0.2193, 0.0461, 0], ["N", "4h", 0.1335, 0.8181, 0.5]], "relaxed_in": "r²SCAN", "starting_structure": "a calculated one from the Alexandria database"}, "ground_state": {"method": "r²SCAN", "program": "our DFT code", "energy_above_hull_meV_per_atom": 0, "magnetic_order": "antiferromagnetic"}, "run_times": {"this_property": ["Our DFT code, r²SCAN single point with Bader charges (28 atoms, 90 k-points, spin-polarised): 23 s on 16 vCPUs (AMD EPYC)."]}}